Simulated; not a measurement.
{"formula": "Na2CeYTe4", "space_group": "P2/m", "property": "effective masses", "method": {"name": "r²SCAN+rVV10 without spin–orbit coupling or phonons, as the bare bands' conductivity masses, averaged over each edge's carriers at 300 K", "program": "The DFT code and BoltzTraP2 26.3.1", "known_error": "We have no test on magnets or on bands as narrow as its holes', whose masses depend strongly on the functional, and whose real carriers often hop as small polarons."}, "notes": ["A carrier's mass is the harmonic mean over directions.", "The distance to the next band is the least at one k-point, among the states within 0.1 eV of the edge.", "Spin–orbit coupling on its heavy atoms can change the masses markedly.", "The moments are held in their order, which a real crystal may have lost at 300 K. Another order, even of nearly the same energy, can halve or double a heavy mass.", "Values are capped at 50 mₑ. A heavier mass is only rough, and the interpolation's noise can make it far too light.", "The remaining notes are on the crystal's structure and ground state.", "r²SCAN leaves the 4f electron of trivalent Ce at the Fermi level, which can make an insulator a metal. A partly filled 4f shell has several states in r²SCAN, and a calculation can end in one that is up to 0.1 eV per atom above the lowest.", "r²SCAN+rVV10 can choose the wrong magnetic order, or give one to a crystal that really has none."], "caution": "Some of these results are doubtful; see the notes after them.", "values": {"electron_mass_mₑ": 1.7, "electron_masses_by_direction_mₑ": {"along a": 1.5, "along b": 1.7, "normal to the ab plane": 1.9}, "electron_density_of_states_mass_mₑ": 1.8, "effective_density_of_conduction_states_at_300_K_per_cm3": 6.1e+19, "distance_to_the_next_conduction_band_of_its_spin_eV": 0.01, "hole_mass_mₑ": "over 50", "hole_masses_by_direction_mₑ": {"at 6° from c": "over 50", "at 6° from the normal to the bc plane": "over 50", "along b": "over 50"}, "hole_density_of_states_mass_mₑ": 27, "effective_density_of_valence_states_at_300_K_per_cm3": 3.4e+21, "distance_to_the_next_valence_band_of_its_spin_eV": 0.75}, "structure": {"cell": {"a": 7.775, "b": 4.485, "c": 7.853, "beta": 109.22}, "sites": [["Na", "1a", 0, 0, 0], ["Na", "1e", 0.5, 0.5, 0], ["Ce", "1f", 0, 0.5, 0.5], ["Y", "1g", 0.5, 0, 0.5], ["Te", "2m", 0.2554, 0, 0.7417], ["Te", "2n", 0.2619, 0.5, 0.2626]], "relaxed_in": "r²SCAN+rVV10", "starting_structure": "a calculated one from the Alexandria database"}, "ground_state": {"method": "r²SCAN+rVV10", "program": "dft", "energy_above_hull_meV_per_atom": 4, "magnetic_order": "antiferromagnetic", "kind_of_order_is_decided_in_this_method": false}, "notes_on_the_results": {"notes": ["Holes: 2100 mₑ at 6° from c, 5000 at 6° from the normal to the bc plane and 6400 along b, with a harmonic mean of 3600. Their density-of-states mass, with all bands and valleys, is 26.5 mₑ. At the edge's own wavevector, the next band of its spin lies 1.42 eV lower. Among the states within 0.1 eV of the edge, that vertical distance falls to about 0.75 eV.", "The gap of these bands, 0.93 eV, is well under HSE06's, 1.95, so their edges may be other states than the real ones, or have other shapes.", "The conduction band may be cerium's 4f, which r²SCAN misplaces.", "The magnetic cell is twice as large as the crystal's primitive cell. That folds the bands, so the next band can be the same one, brought from another wavevector.", "The remaining notes are on the crystal's structure and ground state.", "The magnetic order is undecided, since the lowest states are too close to rank with confidence.", "The gap depends on the order: in r²SCAN+rVV10 and on the same k-points, another state, with a net moment of 1.0 μB per formula unit, has a gap that is 0.06 eV narrower.", "Beside the open 4f shell of trivalent Ce, the gap in r²SCAN+rVV10 usually opens at the 4f levels, and one of this size was typically a third of HSE06's in our tests."]}, "run_times": {"this_property": ["r²SCAN+rVV10 single point with band energies, 6 runs (16 atoms, 72 k-points, spin-polarised): from 52 s (bands at 40 k-points) to 4.5 min (bands at 320 k-points) on 16 vCPUs, summing to 16 min.", "BoltzTraP2, band interpolation and Boltzmann transport (16 atoms, 16 bands, 531 irreducible k-points): 26 s on 4 vCPUs (AMD EPYC).", "Together these used 4.3 vCPU-hours."]}}